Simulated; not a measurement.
{"formula": "Ba2NiMoO6", "space_group": "Fm-3m", "property": "surface energy and band edges", "of": {"face": "(1 1 1)", "termination": "half a plane of Ni, with BaO3 at 1.20 Å beneath it as cut"}, "method": {"name": "r²SCAN+U (U = 2.4 eV on Ni and 2.7 eV on Mo) on a slab, with HSE06 for the band edges that are marked so", "program": "dft", "known_error": "Magnets with a gap are untested, and on ten faces of other crystals ionisation energies were on average 0.8 eV too low in r²SCAN and 0.4 eV off in HSE06, and up to 1.7 and 1.1 too low. No slab in those tests had a U."}, "notes": ["The slab was started in the crystal's magnetic order, and no other was tried at the face.", "The band edges are the crystal's own, and leave out the face's states in the gap.", "The moments are sizes, for each element's outermost atoms, however deep those lie. Each is within a sphere whose radius is about 0.4 of its atom's shortest bond, so a change in that bond at the face changes the value by that alone.", "The cut leaves half of one plane on each side, and a face that ends in a whole plane can have very different values.", "The cut breaks 21.3 Ba–O (2.85 Å) and 10.6 Ni–O (2.11 Å) bonds per nm², for the two new faces together.", "With a U, the d or f electrons at a face may have several states, and no other was sought.", "The slab is bare and stoichiometric. A learned potential (PET-OMat) chose its cut and starting positions, from which r²SCAN+U relaxed it, with its middle held. A reconstruction may have been missed.", "The remaining notes are on the crystal's structure and ground state.", "In our tests on oxides of divalent Mn or Ni, the gap in r²SCAN with a U was mostly too narrow, by up to 1.8 eV.", "r²SCAN+U can choose the wrong magnetic order, or give one to a crystal that really has none."], "values": {"surface_energy_J_per_m2": 1.05, "ionisation_energy_eV": 4.91, "electron_affinity_eV": 2.14, "ionisation_energy_hse06_eV": 5.51, "electron_affinity_hse06_eV": 1.86, "gap_at_face_eV": 2.17, "filled_surface_states_above_valence_top_eV": 0.32, "empty_surface_states_below_conduction_bottom_eV": 0.27, "tensile_surface_stress_averaged_over_directions_N_per_m": -0.8, "outer_atoms_move_out_from_slab_middle_A": {"Ni": -0.54}, "moment_within_spheres_of_topmost_atoms_μB": {"Ni": 1.49}, "their_moment_within_spheres_in_the_crystal_μB": {"Ni": 1.72}}, "structure": {"cell": {"a": 8.068}, "sites": [["Ba", "8c", 0.25, 0.25, 0.25], ["Ni", "4a", 0, 0, 0], ["Mo", "4b", 0.5, 0.5, 0.5], ["O", "24e", 0.2613, 0, 0]], "relaxed_in": "r²SCAN+U (U = 2.4 eV on Ni and 2.7 eV on Mo)", "starting_structure": "a measured one from the Crystallography Open Database", "slab": {"atoms": 120, "thickness_A": 27.9, "surface_cell": {"a": 5.7, "b": 9.88, "gamma": 90.0}}}, "ground_state": {"method": "r²SCAN+U", "program": "dft", "energy_above_hull_meV_per_atom": 0, "magnetic_order": "antiferromagnetic"}, "run_times": {"this_property": ["The learned potential PET-OMat, first guess at the structure, which DFT may not use (20 atoms): 9 s on 4 vCPUs (Intel Xeon).", "The learned potential PET-OMat, screening and relaxations of candidate slabs, 4 runs: from 59 s (at most 96 atoms, 1 face) to 5.0 min (at most 200 atoms, 2 faces) on 16 vCPUs (AMD EPYC), summing to 9.2 min.", "r²SCAN+U relaxation in a fixed cell (80 atoms, 4 k-points, spin-polarised, cell with vacuum, 8 steps): 7 s on one H100 GPU.", "r²SCAN+U relaxation in a fixed cell, 7 runs (spin-polarised, cell with vacuum): from 35 s (60 atoms, 6 k-points, 4 steps) to 5.7 min (120 atoms, 6 k-points, 7 steps) on 16 vCPUs, summing to 17 min.", "r²SCAN+U single point, 7 runs (spin-polarised): from 42 s (20 atoms, 48 k-points) to 5.7 min (80 atoms, 9 k-points, cell with vacuum) on 4 vCPUs, summing to 17 min.", "r²SCAN+U single point, 9 runs (spin-polarised, cell with vacuum): from 19 s (60 atoms, 6 k-points) to 5.4 min (120 atoms, 9 k-points) on 16 vCPUs, summing to 13 min.", "r²SCAN+U single point with band energies, 4 runs (spin-polarised, cell with vacuum): from 3.5 min (120 atoms, 12 k-points, bands at 18 k-points) to 11 min (100 atoms, 8 k-points, bands at 18 k-points) on 16 vCPUs, summing to 26 min.", "r²SCAN+U single point with band energies (20 atoms, 32 k-points, bands at 1 k-point, spin-polarised): 23 s on 4 vCPUs (Intel Xeon).", "HSE06 single point (20 atoms, 32 k-points, spin-polarised): 27 s on 16 vCPUs (AMD EPYC).", "HSE06 single point, 4 runs (spin-polarised, cell with vacuum): from 3.7 min (60 atoms, 6 k-points) to 8.5 min (80 atoms, 4 k-points) on 16 vCPUs, summing to 25 min.", "Together these used 25 vCPU-hours and 7 s of an H100.", "These runs were for 4 cuts of its faces together."]}}